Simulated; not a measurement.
{"series": "one dangling bond's passivants (at H133, a dangling bond on Si, backed by three O) in a stack of nitrided SiO₂ on strained Si₀.₇₅Ge₀.₂₅(110), by the passivant", "what_changes": "the passivant", "about": "These values are gathered from the members' own records, and the series may have further members that aren't given here. A pair of members is compared in the methods that have both. The methods disagree on it if two put it in opposite orders, each by more than any stated margin, and it's otherwise too close to tell if one is within that margin. Signs are counted likewise. A percentage is null where the mean size is within the margin. Agreement between methods doesn't show that they're right.", "quantities": [{"quantity": "the binding energy against the free atoms or radicals, in eV, with the Fermi level at mid-gap in Si₀.₇₅Ge₀.₂₅", "methods_and_checks": ["Plane-wave PAW DFT, with waves that fade out about a cutoff of 510 eV and end at 561, the one k-point (¼, ¼, ¼) and 0.01 eV of Gaussian smearing. The meta-GGA r²SCAN and the screened hybrid HSE06 each relaxed all the atoms, at a fixed lattice. The learned potential PET-MAD proposed the forms. Each defect is in its lowest held charge, and a group such as OH is whole unless a note says otherwise. A layer's band edges are calculated apart, in the same functional on a k-mesh, and lined up by the potential at its inner atoms. They are the bulk material's, and lack a thin layer's confinement, though a monolayer's are those of the lone sheet. A crystal's have r²SCAN's shift from spin–orbit coupling, which nothing else has, and a glass's lie in the tails of its bands. Against 10 measured activation energies of H₂'s reaction with dangling bonds and of the H's loss, with zero-point terms, HSE06 was 0.35 eV off on average (16% of their size). That missed our marks, but beat predicting no change between like cases. The others' mean misses were: HISS 0.36 eV (17%), r²SCAN 0.39 eV (18%). At the Si and Ge of a channel, its barriers counted from H₂ in the gas were on average 0.33 eV too low (21%), and its energies to free an H atom 0.48 eV too high (18%). Some of the measured barriers count from H₂ dissolved in the oxide, which could move that first error by 0.1 eV (6%) either way. Those are all in Si, SiGe, SiC or SiO₂, and no other material's, passivant's or step's energy was checked. r²SCAN's anharmonic X–H stretches were on average 2.6% from 12 measured ones, some of them on free surfaces. That failed our check, as it did no better between like cases than predicting no change. Against 10 measured levels of dangling bonds at Si and SiC under SiO₂, HSE06 was 0.58 eV off on average (28% of the gap). That failed our check, as it did no better between like cases than predicting no change. On Si its +1/0 levels were on average 0.31 eV too low (28%), and its 0/−1 levels 0.13 eV too high (12%). On SiC those of a C adatom over a second-layer C, which may not be the measured centre, were 2.01 eV too high (62%). Against 46 measured levels of main-group defects in bulk crystals, placed in the middle of such stacks' channels, HSE06 gave a value for 43, and was 0.13 eV off on average (7% of the gap). That missed our marks, but beat predicting no change between like cases. Against 24 measured levels of transition metals placed likewise, HSE06 was 0.18 eV off on average (13% of the gap). That passed our check. Against 9 measured levels in insulators, which are less surely assigned, HSE06 gave a value for 7, and was 0.54 eV off on average (8% of the insulator's calculated gap), mostly too low. That missed our marks, but beat predicting no change between like cases. Against 36 measured valence offsets at insulators, HSE06 was 0.73 eV off on average (36% of their size), mostly too low. That missed our marks, but beat predicting no change between like cases. HSE06's isotropic hyperfine couplings were a median of 22% from 9 measured ones. That missed our marks, but beat predicting no change between like cases."], "members": [{"member": "F", "note": "The stack was built round an H atom at this site, so a larger passivant may have less room than one that was there as the insulator grew. Bare: In r²SCAN the search found a lower electronic state for charge −1, whose energy is given without a relaxation of its own. Bare: In charge +1 the atoms ended in different forms in HSE06 and r²SCAN, so part of their difference is one of structure.", "HSE06": 6.92, "HISS": 7.08, "r²SCAN": 7.04}, {"member": "H", "note": "Bare: In r²SCAN the search found a lower electronic state for charge −1, whose energy is given without a relaxation of its own. Bare: In charge +1 the atoms ended in different forms in HSE06 and r²SCAN, so part of their difference is one of structure.", "HSE06": 4.21, "HISS": 4.29, "r²SCAN": 4.22}], "agreement": {"margin": 0.05, "all methods": {"on_each_member's_sign": {"agree": 2, "disagree": 0}, "on_each_pair's_order": {"agree": 1, "disagree": 0}}, "HISS against HSE06": {"on_each_member's_sign": {"agree": 2, "disagree": 0}, "on_each_pair's_order": {"agree": 1, "disagree": 0}, "mean_difference": 0.12, "mean_absolute_difference_as_percent_of_the_mean_size": 2.2, "mean_absolute_difference_in_changes_between_members_as_percent_of_their_mean_size": 3.0}, "r²SCAN against HSE06": {"on_each_member's_sign": {"agree": 2, "disagree": 0}, "on_each_pair's_order": {"agree": 1, "disagree": 0}, "mean_difference": 0.065, "mean_absolute_difference_as_percent_of_the_mean_size": 1.2, "mean_absolute_difference_in_changes_between_members_as_percent_of_their_mean_size": 4.1}}}, {"quantity": "the energy that passivation takes up, in eV, with atoms exchanged with their elements and the Fermi level at mid-gap in Si₀.₇₅Ge₀.₂₅", "methods_and_checks": ["Plane-wave PAW DFT, with waves that fade out about a cutoff of 510 eV and end at 561, the one k-point (¼, ¼, ¼) and 0.01 eV of Gaussian smearing. The meta-GGA r²SCAN and the screened hybrid HSE06 each relaxed all the atoms, at a fixed lattice. The learned potential PET-MAD proposed the forms. Each defect is in its lowest held charge, and a group such as OH is whole unless a note says otherwise. A layer's band edges are calculated apart, in the same functional on a k-mesh, and lined up by the potential at its inner atoms. They are the bulk material's, and lack a thin layer's confinement, though a monolayer's are those of the lone sheet. A crystal's have r²SCAN's shift from spin–orbit coupling, which nothing else has, and a glass's lie in the tails of its bands. Against 10 measured activation energies of H₂'s reaction with dangling bonds and of the H's loss, with zero-point terms, HSE06 was 0.35 eV off on average (16% of their size). That missed our marks, but beat predicting no change between like cases. The others' mean misses were: HISS 0.36 eV (17%), r²SCAN 0.39 eV (18%). At the Si and Ge of a channel, its barriers counted from H₂ in the gas were on average 0.33 eV too low (21%), and its energies to free an H atom 0.48 eV too high (18%). Some of the measured barriers count from H₂ dissolved in the oxide, which could move that first error by 0.1 eV (6%) either way. Those are all in Si, SiGe, SiC or SiO₂, and no other material's, passivant's or step's energy was checked. r²SCAN's anharmonic X–H stretches were on average 2.6% from 12 measured ones, some of them on free surfaces. That failed our check, as it did no better between like cases than predicting no change. Against 10 measured levels of dangling bonds at Si and SiC under SiO₂, HSE06 was 0.58 eV off on average (28% of the gap). That failed our check, as it did no better between like cases than predicting no change. On Si its +1/0 levels were on average 0.31 eV too low (28%), and its 0/−1 levels 0.13 eV too high (12%). On SiC those of a C adatom over a second-layer C, which may not be the measured centre, were 2.01 eV too high (62%). Against 46 measured levels of main-group defects in bulk crystals, placed in the middle of such stacks' channels, HSE06 gave a value for 43, and was 0.13 eV off on average (7% of the gap). That missed our marks, but beat predicting no change between like cases. Against 24 measured levels of transition metals placed likewise, HSE06 was 0.18 eV off on average (13% of the gap). That passed our check. Against 9 measured levels in insulators, which are less surely assigned, HSE06 gave a value for 7, and was 0.54 eV off on average (8% of the insulator's calculated gap), mostly too low. That missed our marks, but beat predicting no change between like cases. Against 36 measured valence offsets at insulators, HSE06 was 0.73 eV off on average (36% of their size), mostly too low. That missed our marks, but beat predicting no change between like cases. HSE06's isotropic hyperfine couplings were a median of 22% from 9 measured ones. That missed our marks, but beat predicting no change between like cases."], "members": [{"member": "F", "note": "The stack was built round an H atom at this site, so a larger passivant may have less room than one that was there as the insulator grew. Bare: In r²SCAN the search found a lower electronic state for charge −1, whose energy is given without a relaxation of its own. Bare: In charge +1 the atoms ended in different forms in HSE06 and r²SCAN, so part of their difference is one of structure.", "HSE06": -6.14, "HISS": -6.43, "r²SCAN": -6.19}, {"member": "H", "note": "Bare: In r²SCAN the search found a lower electronic state for charge −1, whose energy is given without a relaxation of its own. Bare: In charge +1 the atoms ended in different forms in HSE06 and r²SCAN, so part of their difference is one of structure.", "HSE06": -1.94, "HISS": -2.02, "r²SCAN": -1.88}], "agreement": {"margin": 0.05, "all methods": {"on_each_member's_sign": {"agree": 2, "disagree": 0}, "on_each_pair's_order": {"agree": 1, "disagree": 0}}, "HISS against HSE06": {"on_each_member's_sign": {"agree": 2, "disagree": 0}, "on_each_pair's_order": {"agree": 1, "disagree": 0}, "mean_difference": -0.185, "mean_absolute_difference_as_percent_of_the_mean_size": 4.6, "mean_absolute_difference_in_changes_between_members_as_percent_of_their_mean_size": 5.0}, "r²SCAN against HSE06": {"on_each_member's_sign": {"agree": 2, "disagree": 0}, "on_each_pair's_order": {"agree": 1, "disagree": 0}, "mean_difference": 0.005, "mean_absolute_difference_as_percent_of_the_mean_size": 1.4, "mean_absolute_difference_in_changes_between_members_as_percent_of_their_mean_size": 2.6}}}]}